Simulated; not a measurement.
{"formula": "LuCoGe2", "space_group": "Cmcm", "property": "optical response and colour of a metal", "method": {"name": "r²SCAN", "program": "dft", "known_error": "In our tests on 21 metals, its reflectance near 633 nm missed the measured one by 4 percentage points in the median, but by 19 to 28 in copper, TiN and AuAl₂, and in an earlier test by 38 in VN."}, "notes": ["The spectrum is that of independent particles, without local fields or spin–orbit coupling. The free electrons' damping isn't calculated, but taken as 0.1 eV. The transitions between bands are smeared by 0.1 eV, and their lifetimes, which would smooth peaks and dips, are left out.", "A reflectance is a flat surface's at normal incidence, and the colour is that of its mirror reflection in daylight. They and ε are means over polarisations. The film is free-standing and has that mean ε, and the sunlight is AM1.5G. The sphere is far smaller than the wavelength, and a value for a range is a mean over photon energy. The dip is the lowest clear local minimum from 390 to 750 nm, and its place is only rough.", "The lowest plasmon is taken as the first energy at which ε₁ rises through zero with an ε₂ under 2, or under 5 if that zero is sharp. The strongest peak of energy loss can lie far higher. Over 8 eV ε₁ often grazes zero, so the plasmon can be many eV wide, and another zero could have counted. Its energy hasn't been tested against measurement.", "The remaining notes are on the crystal's structure and ground state.", "A real form can lie above another if it is made at high pressure or temperature. DFT can also misrank two forms, as r²SCAN puts rutile above anatase, and hcp Co above bcc.", "r²SCAN puts the magnetic metals Cr, Fe and Co too low in energy beside many of their compounds, so one that has been made can seem unstable, most of all where that element is among its competing phases."], "caution": "The crystal's structure or ground state is in some doubt; see the notes after the results.", "structure": {"cell": {"a": 4.035, "b": 16.531, "c": 4.052}, "sites": [["Lu", "4c", 0, 0.1114, 0.25], ["Co", "4c", 0, 0.3213, 0.25], ["Ge", "4c", 0, 0.4557, 0.25], ["Ge", "4c", 0, 0.7493, 0.25]], "relaxed_in": "r²SCAN", "starting_structure": "a calculated one from the Materials Project"}, "values": {"unscreened_plasma_energy_of_free_electrons_eV": 4.85, "least_unscreened_plasma_energy_over_polarisations_eV": 2.8, "polarisation_of_plasmon_and_onset": "along c", "lowest_plasmon_eV": 17.21, "interband_onset_eV": null, "reflectance_percent": {"450 nm": 41, "550 nm": 38, "633 nm": 42, "650 nm": 43}, "permittivity_at_633_nm": {"ε1": 2.5, "ε2": 11}, "dip_in_reflectance": {"wavelength_nm": 530, "reflectance_percent": 37}, "interband_ε2": {"0.5 eV": 40, "0.75 eV": 28, "1 eV": 19, "1.25 eV": 16, "1.5 eV": 16, "2 eV": 11, "3 eV": 13, "5 eV": 11}, "colour_CIELAB": {"L*": 68, "a*": 4, "b*": -3, "C*": 5}, "sunlight_absorbed_by_an_opaque_piece_percent": 47, "daylight_through_a_10_nm_film_percent": 37, "width_of_hyperbolic_range_eV": 0.0, "absorption_of_a_small_sphere_in_water_um2_per_um3": {"400 to 700 nm": 15, "700 to 1350 nm": 8.1}, "mean_interband_ε2_from_800_to_2500_nm": 22}, "ground_state": {"method": "r²SCAN", "program": "dft", "energy_above_hull_meV_per_atom": 51, "magnetic_order": "none"}, "notes_on_the_results": {"notes": ["The free electrons' plasma energy is 4.85 eV (5.2 along a, 2.8 along b and 6.0 along c). The plasmon is given for light polarised along c, where the crystal conducts best. That polarisation's ε₁ first rises through zero at 2.11 eV, but with an ε₂ of 8.7 that is too damped to count as a plasmon. The lowest zero that is sharp, or has little loss, is the plasmon at 17.21 eV.", "Up to 8 eV, the mean ε₂ of the transitions between bands has a local peak of 15 at 3.4 eV. For light polarised along c, the ε₂ of the transitions between bands is already over 1 at 0.3 eV, the lowest energy that is looked at, so no onset is given. A clear window, in which it stays under 1 just above the plasmon, is looked for only where the plasmon lies under 5 eV.", "At 633 nm, by axis, ε is 2.2 + 8.4i along a, 7.4 + 16i along b and −2.1 + 9.5i along c. Depending on the polarisation, it reflects 35% along a, 44% along b and 47% along c, a contrast of 12 points.", "Between 0.5 and 5 eV, a small sphere of it in water absorbs with its most prominent peak at 2.02 eV, where its cross-section for each volume is 16 μm² per μm³ and ε is −1.2 + 9.1i for the polarisation that absorbs most. By 5 eV that cross-section has risen further, to 42. The sphere's plasmon needs ε₁ near −3.5 and a small ε₂.", "From 3.45 eV to 4.98 eV, ε₁ is negative for one polarisation and positive for another, and that is the widest of several such stretches. But to count as hyperbolic it has to be larger in size than ε₂ in both, and no such range is 0.05 eV wide. Within that stretch it comes nearest at 4.28 eV, where ε is 3.6 + 12i along a, −2.8 + 11i along b and 0.46 + 12i along c.", "The remaining notes are on the crystal's structure and ground state.", "Another structure of this formula, one built by analogy with a form of LuNiGe₂, in space group Immm, lies 41 meV per atom below the crystal."]}, "run_times": {"this_property": ["r²SCAN single point with independent-particle optics (8 atoms, 540 k-points, 61 empty bands): 32 min on 4 vCPUs (AMD EPYC)."]}}